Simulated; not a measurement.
{"material": "Zr₅Te₄ on 4H-SiC(0001)", "family": "contacts to silicon carbide", "design": {"semiconductor": "4H-SiC", "face": "(0001)", "contact": "Zr5Te4"}, "name": "Zr₅Te₄ on 4H-SiC(0001)", "semiconductor": "4H-SiC", "semiconductor_face": "(0001)", "contact": "Zr5Te4", "contact_structure": "relaxed from COD 8101423", "contact_space_group": "I4/m", "spin": "none, so any magnetic order is left out", "terminating_element": null, "segregated_element": null, "method": "Periodic cells of alternating semiconductor and contact, each with two interfaces and its own orientation of the contact, which takes the strain. The learned potential PET-MAD chose each cell's endings and arrangement. Our DFT code then relaxed all but the semiconductor's middle in r²SCAN (PAW, 480 eV). A barrier joins r²SCAN's Fermi level to the bulk's HSE06 band edges through the electrostatic potential in that middle, with spin–orbit coupling in the valence edge. It is the named face's, and the interface energy is the mean of that face's and the opposite one's. The interface energy is against the bulk semiconductor and the strained contact, whose strain energy is the learned potential's, at the chemical potentials given, which are in the middle of any range that is left free, and against the pure element for any added atoms. That with no reservoir has each cell at the potentials that favour it least, of those that the two crystals allow. A relaxation has settled once its forces are under 0.12 eV/Å and the next step promises under 0.03 eV, or once they are under 0.35 eV/Å and two steps have gained under 0.03 eV.", "check_against_measurements": {"summary": "This method failed its comparison with measurements on such contacts. Against 8 published barriers of cleanly laid or reacted contacts on bare 6H-SiC, it was 0.39 eV off (root mean square), and 0.18 eV too high on average. Seven more, on oxygen-covered 3C-SiC, were 0.71 eV too low. Over all 15, the difference between two contacts was 0.51 eV off, which is worse than the 0.41 eV of predicting none, and had the right sign in only 12 of 23 pairs that differ by 0.2 eV or more. Most compounds, and interface energies, are unchecked. The calculated gaps are 0.11 to 0.14 eV under the measured ones in Hara's thesis (Kyoto University). So these values are this method's, and aren't known to be a real contact's.", "properties": {}}, "notes": ["with one cell, the barrier is that of the arrangement found, and another search could give a different one", "on this polar face the barrier is rough, as the potential's slope in the semiconductor's middle is followed in a straight line to the face", "every interface is clean and at 0 K; the search lets the outer 3 to 4 Å of each crystal mix, which for a reactive metal can take up most or all of the contact, as that may be only 11 Å thick", "the search is short and can miss the lowest arrangement, and the barriers have no image lowering or band bending", "the k-mesh is shifted to leave out the zone's centre, so states at a band's very edge aren't sampled; a negative barrier means that the Fermi level lies in the band, and its size is rough", "VASP supplied the band edges' small steps from the k-mesh to the true extrema, and the spin–orbit shift", "the search could add or remove outer atoms, so the element that meets the contact needn't be the one that usually ends this face"], "electron_barrier_eV": 1.27, "hole_barrier_eV": 1.86, "hse06_band_gap_eV": 3.14, "interface_energy_J_per_m2": 1.77, "interface_energy_with_no_reservoir_J_per_m2": 2.25, "values_are": "means over the cells", "cells_without_a_result": 0, "barrier_standard_error_eV": 0.27, "barrier_standard_error_is": "from the 0.27 eV by which such a contact's cells usually scatter", "chemical_potentials_against_the_elements_eV": {"Si": -0.36, "C": -0.36, "Zr": -0.87, "Te": -1.09}, "cells": [{"contact_face": "(101)", "contact_strains_percent": [6.7, -1.8], "area_angstrom2": 65.5, "formula": "C72Si72Te14Zr22", "electron_barrier_eV": 1.27, "hole_barrier_eV": 1.86, "interface_energy_J_per_m2": 1.77, "rough_electron_barrier_at_the_opposite_face_eV": 1.39, "k_mesh": [4, 4, 1], "largest_force_eV_per_angstrom": 0.092, "relaxation_settled": true, "thickest_mixed_layer_angstrom": 0.0, "contact_atoms": 36, "contact_atoms_over_3.6_angstrom_from_the_semiconductors": 23, "structure_from_the_learned_potential": {"lattice_angstrom": [[-1.538, 7.991, 0.0], [-7.689, -2.664, 0.0], [0.947, 3.368, 36.811]], "species": ["Zr", "Te", "Te", "Te", "Te", "Zr", "Zr", "Zr", "Zr", "Zr", "Zr", "C", "C", "C", "C", "C", "C", "C", "C", "Si", "Si", "Si", "Si", "Si", "Si", "Si", "Si", "C", "C", "C", "C", "C", "C", "C", "C", "Si", "Si", "Si", "Si", "Si", "Si", "Si", "Si", "C", "C", "C", "C", "C", "C", "C", "C", "Si", "Si", "Si", "Si", "Si", "Si", "Si", "Si", "C", "C", "C", "C", "C", "C", "C", "C", "Si", "Si", "Si", "Si", "Si", "Si", "Si", "Si", "C", "C", "C", "C", "C", "C", "C", "C", "Si", "Si", "Si", "Si", "Si", "Si", "Si", "Si", "C", "C", "C", "C", "C", "C", "C", "C", "Si", "Si", "Si", "Si", "Si", "Si", "Si", "Si", "C", "C", "C", "C", "C", "C", "C", "C", "Si", "Si", "Si", "Si", "Si", "Si", "Si", "Si", "C", "C", "C", "C", "C", "C", "C", "C", "Si", "Si", "Si", "Si", "Si", "Si", "Si", "Si", "C", "C", "C", "C", "C", "C", "C", "C", "Si", "Si", "Si", "Si", "Si", "Si", "Si", "Si", "Zr", "Zr", "Zr", "Zr", "Te", "Zr", "Te", "Te", "Zr", "Te", "Te", "Zr", "Zr", "Zr", "Zr", "Te", "Te", "Zr", "Te", "Te", "Zr", "Zr", "Zr", "Zr", "Te"], "cartesian_positions_angstrom": [[-6.724, -0.243, -14.851], [-7.844, 2.379, -14.419], [-5.988, 5.834, -14.468], [-1.182, 0.549, -13.496], [-3.238, 3.858, -13.357], [-6.091, 3.55, -12.28], [-4.454, 1.052, -12.319], [-7.998, 0.715, -12.077], [-1.599, 6.153, -12.134], [-6.201, -1.745, -12.122], [-4.543, 6.315, -12.058], [-6.17, -0.006, -10.453], [-6.126, 5.317, -10.445], [-7.691, 2.65, -10.447], [-4.657, 2.626, -10.438], [-3.108, 0.022, -10.422], [-9.163, 5.289, -10.38], [-3.07, 5.417, -10.346], [-1.524, 2.67, -10.323], [-3.062, 1.801, -9.808], [-4.571, 4.413, -9.803], [-6.166, 1.752, -9.775], [-4.625, -0.871, -9.763], [-7.653, 4.412, -9.747], [-1.58, 4.444, -9.737], [-7.72, -0.933, -9.736], [-3.058, 7.181, -9.73], [-4.612, 4.431, -7.9], [-3.089, 1.777, -7.89], [-6.162, 1.76, -7.881], [-4.622, -0.899, -7.88], [-7.67, 4.425, -7.863], [-1.541, 4.452, -7.856], [-7.681, -0.898, -7.855], [-3.08, 7.129, -7.85], [-4.612, 6.209, -7.253], [-4.615, 0.885, -7.25], [-3.08, 3.548, -7.246], [-6.14, 3.537, -7.242], [-7.693, 0.885, -7.238], [-1.538, 6.224, -7.233], [-6.148, -1.788, -7.232], [-1.55, 0.902, -7.229], [-1.541, 0.894, -5.343], [-3.077, 3.551, -5.353], [-6.15, -1.78, -5.347], [-7.69, 0.887, -5.349], [-1.537, 6.219, -5.346], [-4.614, 6.212, -5.359], [-4.614, 0.884, -5.356], [-6.146, 3.547, -5.352], [-7.689, -0.888, -4.721], [-1.539, 4.44, -4.724], [-4.612, -0.89, -4.725], [-6.151, 1.772, -4.724], [-7.686, 4.436, -4.722], [-3.078, 7.105, -4.724], [-3.079, 1.777, -4.722], [-4.612, 4.438, -4.724], [-7.69, -0.888, -2.836], [-1.538, 4.44, -2.836], [-4.614, -0.888, -2.836], [-6.152, 1.776, -2.836], [-7.69, 4.44, -2.836], [-3.076, 7.103, -2.836], [-3.076, 1.776, -2.836], [-4.614, 4.44, -2.836], [-6.152, 0.0, -2.205], [-7.69, 2.664, -2.205], [-3.076, 0.0, -2.205], [-4.614, 2.664, -2.205], [-6.152, 5.327, -2.205], [0.0, 0.0, -2.205], [-1.538, 2.664, -2.205], [-3.076, 5.327, -2.205], [-6.152, 0.0, -0.312], [-7.69, 2.664, -0.312], [-3.076, 0.0, -0.312], [-4.614, 2.664, -0.312], [-6.152, 5.327, -0.312], [0.0, 0.0, -0.312], [-1.538, 2.664, -0.312], [-3.076, 5.327, -0.312], [-7.69, -0.888, 0.312], [-1.538, 4.44, 0.312], [-4.614, -0.888, 0.312], [-6.152, 1.776, 0.312], [-7.69, 4.44, 0.312], [-3.076, 7.103, 0.312], [-3.076, 1.776, 0.312], [-4.614, 4.44, 0.312], [-7.69, -0.888, 2.199], [-1.538, 4.44, 2.199], [-4.614, -0.888, 2.199], [-6.152, 1.776, 2.199], [-7.69, 4.44, 2.199], [-3.076, 7.103, 2.199], [-3.076, 1.776, 2.199], [-4.614, 4.44, 2.199], [-1.538, 0.888, 2.83], [-3.076, 3.552, 2.83], [-6.152, -1.776, 2.83], [-7.69, 0.888, 2.83], [-1.538, 6.215, 2.83], [-4.614, 6.215, 2.83], [-4.614, 0.888, 2.83], [-6.152, 3.552, 2.83], [-1.534, 0.891, 4.724], [-3.071, 3.56, 4.726], [-6.156, -1.781, 4.732], [-7.689, 0.886, 4.73], [-1.534, 6.212, 4.731], [-4.615, 6.22, 4.724], [-4.617, 0.891, 4.732], [-6.152, 3.551, 4.731], [-7.69, -0.886, 5.354], [-1.53, 4.437, 5.357], [-4.621, -0.89, 5.344], [-6.158, 1.776, 5.357], [-7.688, 4.434, 5.358], [-3.071, 7.105, 5.335], [-3.071, 1.784, 5.334], [-4.615, 4.445, 5.338], [-3.066, 1.791, 7.217], [-3.068, 7.108, 7.223], [-4.614, 4.448, 7.227], [-4.628, -0.894, 7.237], [-6.162, 1.777, 7.262], [-7.691, -0.882, 7.259], [-7.688, 4.435, 7.265], [-1.528, 4.433, 7.264], [-3.082, 0.013, 7.804], [-4.606, 2.67, 7.836], [-3.072, 5.328, 7.842], [-7.686, -2.654, 7.868], [-6.146, 5.32, 7.878], [-6.157, 0.0, 7.887], [-1.539, 2.658, 7.903], [-7.697, 2.668, 7.918], [-3.09, 0.027, 9.666], [-4.594, 2.677, 9.706], [-3.071, 5.339, 9.732], [-0.013, 0.021, 9.777], [-6.149, 5.308, 9.79], [-6.162, -0.001, 9.812], [-7.711, 2.678, 9.855], [-1.538, 2.652, 9.84], [-3.111, 7.123, 10.242], [-4.581, -0.89, 10.31], [-6.107, 1.809, 10.358], [-4.564, 4.414, 10.382], [-3.119, 1.764, 10.399], [-7.717, 4.491, 10.457], [-1.585, 4.432, 10.46], [-7.678, -0.903, 10.506], [-5.938, 5.301, 12.457], [-7.599, 2.635, 12.468], [-5.752, 0.144, 12.478], [-1.694, 2.554, 12.644], [-2.107, -0.571, 12.689], [-7.24, -2.424, 13.747], [-4.931, 2.75, 13.807], [-1.7, 5.292, 14.73], [-7.111, 0.732, 15.045], [-4.808, -1.284, 15.082], [-1.462, 1.332, 15.731], [-6.899, 3.806, 15.851], [-4.344, 1.389, 16.377], [-1.508, 3.877, 17.268], [-6.63, -1.197, 17.353], [-4.446, 4.14, 17.458], [-8.725, 4.001, 18.238], [-6.436, 1.896, 18.483], [-4.216, -0.273, 18.798], [-0.698, 2.26, 19.588], [-6.289, 4.916, 19.605], [-3.642, 2.442, 19.682], [-8.524, 2.346, 20.626], [-6.001, 0.231, 21.187], [-3.67, 4.917, 21.199]]}, "structure_relaxed_in_r2scan": {"lattice_angstrom": [[-1.538, 7.991, 0.0], [-7.689, -2.664, 0.0], [0.89, 3.186, 36.882]], "species": ["Zr", "Te", "Te", "Te", "Te", "Zr", "Zr", "Zr", "Zr", "Zr", "Zr", "C", "C", "C", "C", "C", "C", "C", "C", "Si", "Si", "Si", "Si", "Si", "Si", "Si", "Si", "C", "C", "C", "C", "C", "C", "C", "C", "Si", "Si", "Si", "Si", "Si", "Si", "Si", "Si", "C", "C", "C", "C", "C", "C", "C", "C", "Si", "Si", "Si", "Si", "Si", "Si", "Si", "Si", "C", "C", "C", "C", "C", "C", "C", "C", "Si", "Si", "Si", "Si", "Si", "Si", "Si", "Si", "C", "C", "C", "C", "C", "C", "C", "C", "Si", "Si", "Si", "Si", "Si", "Si", "Si", "Si", "C", "C", "C", "C", "C", "C", "C", "C", "Si", "Si", "Si", "Si", "Si", "Si", "Si", "Si", "C", "C", "C", "C", "C", "C", "C", "C", "Si", "Si", "Si", "Si", "Si", "Si", "Si", "Si", "C", "C", "C", "C", "C", "C", "C", "C", "Si", "Si", "Si", "Si", "Si", "Si", "Si", "Si", "C", "C", "C", "C", "C", "C", "C", "C", "Si", "Si", "Si", "Si", "Si", "Si", "Si", "Si", "Zr", "Zr", "Zr", "Zr", "Te", "Zr", "Te", "Te", "Zr", "Te", "Te", "Zr", "Zr", "Zr", "Zr", "Te", "Te", "Zr", "Te", "Te", "Zr", "Zr", "Zr", "Zr", "Te"], "cartesian_positions_angstrom": [[-6.702, -0.157, -14.838], [-7.972, 2.355, -14.479], [-5.963, 5.937, -14.48], [-1.137, 0.573, -13.566], [-3.244, 3.908, -13.332], [-6.11, 3.486, -12.255], [-4.566, 0.959, -12.286], [-7.999, 0.734, -12.084], [-1.582, 6.18, -12.115], [-6.191, -1.76, -12.087], [-4.552, 6.328, -12.038], [-6.16, -0.004, -10.452], [-6.133, 5.312, -10.442], [-7.698, 2.645, -10.445], [-4.665, 2.633, -10.434], [-3.104, 0.007, -10.412], [-9.167, 5.294, -10.368], [-3.075, 5.406, -10.339], [-1.527, 2.667, -10.314], [-3.073, 1.795, -9.828], [-4.575, 4.411, -9.806], [-6.168, 1.756, -9.776], [-4.623, -0.878, -9.764], [-7.663, 4.41, -9.746], [-1.585, 4.437, -9.738], [-7.725, -0.922, -9.74], [-3.062, 7.168, -9.732], [-4.612, 4.432, -7.897], [-3.088, 1.778, -7.898], [-6.163, 1.762, -7.88], [-4.621, -0.9, -7.878], [-7.669, 4.423, -7.861], [-1.537, 4.454, -7.855], [-7.675, -0.897, -7.854], [-3.076, 7.13, -7.849], [-4.61, 6.21, -7.256], [-4.613, 0.887, -7.257], [-3.08, 3.546, -7.253], [-6.14, 3.539, -7.244], [-7.691, 0.885, -7.239], [-1.537, 6.224, -7.234], [-6.147, -1.789, -7.234], [-1.549, 0.904, -7.236], [-1.541, 0.896, -5.342], [-3.076, 3.551, -5.353], [-6.15, -1.781, -5.342], [-7.69, 0.887, -5.345], [-1.537, 6.22, -5.342], [-4.614, 6.212, -5.356], [-4.614, 0.883, -5.355], [-6.146, 3.545, -5.348], [-7.69, -0.888, -4.723], [-1.539, 4.44, -4.726], [-4.612, -0.891, -4.727], [-6.15, 1.772, -4.726], [-7.685, 4.436, -4.723], [-3.078, 7.106, -4.727], [-3.079, 1.777, -4.726], [-4.612, 4.438, -4.726], [-7.69, -0.888, -2.836], [-1.538, 4.44, -2.836], [-4.614, -0.888, -2.836], [-6.152, 1.776, -2.836], [-7.69, 4.44, -2.836], [-3.076, 7.103, -2.836], [-3.076, 1.776, -2.836], [-4.614, 4.44, -2.836], [-6.152, 0.0, -2.205], [-7.69, 2.664, -2.205], [-3.076, 0.0, -2.205], [-4.614, 2.664, -2.205], [-6.152, 5.327, -2.205], [0.0, 0.0, -2.205], [-1.538, 2.664, -2.205], [-3.076, 5.327, -2.205], [-6.152, 0.0, -0.312], [-7.69, 2.664, -0.312], [-3.076, 0.0, -0.312], [-4.614, 2.664, -0.312], [-6.152, 5.327, -0.312], [0.0, 0.0, -0.312], [-1.538, 2.664, -0.312], [-3.076, 5.327, -0.312], [-7.69, -0.888, 0.312], [-1.538, 4.44, 0.312], [-4.614, -0.888, 0.312], [-6.152, 1.776, 0.312], [-7.69, 4.44, 0.312], [-3.076, 7.103, 0.312], [-3.076, 1.776, 0.312], [-4.614, 4.44, 0.312], [-7.69, -0.888, 2.199], [-1.538, 4.44, 2.199], [-4.614, -0.888, 2.199], [-6.152, 1.776, 2.199], [-7.69, 4.44, 2.199], [-3.076, 7.103, 2.199], [-3.076, 1.776, 2.199], [-4.614, 4.44, 2.199], [-1.538, 0.888, 2.83], [-3.076, 3.552, 2.83], [-6.152, -1.776, 2.83], [-7.69, 0.888, 2.83], [-1.538, 6.215, 2.83], [-4.614, 6.215, 2.83], [-4.614, 0.888, 2.83], [-6.152, 3.552, 2.83], [-1.536, 0.893, 4.72], [-3.074, 3.56, 4.72], [-6.15, -1.777, 4.723], [-7.688, 0.892, 4.724], [-1.535, 6.221, 4.723], [-4.615, 6.22, 4.725], [-4.62, 0.891, 4.726], [-6.152, 3.553, 4.73], [-7.684, -0.885, 5.343], [-1.534, 4.448, 5.345], [-4.619, -0.886, 5.349], [-6.157, 1.78, 5.362], [-7.688, 4.44, 5.356], [-3.074, 7.108, 5.344], [-3.078, 1.782, 5.332], [-4.613, 4.445, 5.348], [-3.078, 1.786, 7.201], [-3.074, 7.112, 7.229], [-4.612, 4.446, 7.237], [-4.622, -0.887, 7.241], [-6.161, 1.782, 7.269], [-7.68, -0.882, 7.229], [-7.689, 4.442, 7.256], [-1.533, 4.454, 7.233], [-3.082, 0.021, 7.836], [-4.601, 2.668, 7.865], [-3.073, 5.332, 7.863], [-7.688, -2.649, 7.871], [-6.147, 5.327, 7.879], [-6.154, 0.001, 7.888], [-1.539, 2.668, 7.823], [-7.704, 2.676, 7.91], [-3.078, 0.033, 9.706], [-4.588, 2.666, 9.75], [-3.073, 5.336, 9.763], [-0.009, 0.031, 9.771], [-6.142, 5.328, 9.778], [-6.153, 0.008, 9.814], [-7.725, 2.693, 9.849], [-1.54, 2.669, 9.676], [-3.094, 7.127, 10.276], [-4.565, -0.887, 10.361], [-6.128, 1.824, 10.371], [-4.585, 4.414, 10.428], [-3.039, 1.805, 10.451], [-7.702, 4.518, 10.467], [-1.59, 4.375, 10.44], [-7.748, -0.86, 10.441], [-5.98, 5.271, 12.505], [-7.654, 2.642, 12.474], [-6.053, 0.027, 12.438], [-1.651, 2.515, 12.848], [-1.989, -0.509, 12.735], [-7.187, -2.486, 14.003], [-4.999, 2.659, 13.858], [-1.699, 5.209, 14.782], [-7.081, 0.712, 15.165], [-4.763, -1.227, 15.097], [-1.44, 1.311, 15.857], [-6.895, 3.819, 15.899], [-4.289, 1.376, 16.535], [-1.497, 3.868, 17.381], [-6.521, -1.27, 17.438], [-4.462, 4.132, 17.535], [-8.715, 3.96, 18.276], [-6.429, 1.83, 18.586], [-4.162, -0.302, 18.892], [-0.66, 2.205, 19.63], [-6.326, 4.924, 19.657], [-3.626, 2.419, 19.737], [-8.551, 2.306, 20.642], [-5.957, 0.059, 21.262], [-3.705, 4.868, 21.286]]}}], "notes_on_the_results": {"notes": ["the search could add or remove atoms at the chemical potentials given, as if from a reservoir, and the interface energy includes what that gained; had the two crystals been their only source, with pure elements left over, the same cells would give 2.25 J/m², or less if those elements reacted in turn"]}, "run_times": ["structure search with the learned potential PET-MAD (180 atoms): 684 s on 16 vCPUs (AMD EPYC).", "r²SCAN relaxation in our DFT code (180 atoms): 274 s on 16 vCPUs (AMD EPYC).", "r²SCAN single point in our DFT code (180 atoms): 693 s on 16 vCPUs (Intel Xeon)."]}